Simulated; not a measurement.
{"material": "amorphous SnO₂ on GaN", "family": "amorphous insulators on GaN and silicon carbide", "design": {"channel": "GaN", "host": "Sn", "guest": null, "share": 0.5, "nitrogen": 0}, "what": "one cell of amorphous SnO₂", "formula": "Sn37O74", "method": "Quenched from the melt with the learned potential PET-MAD, which also gave the vibrations, and relaxed with its cell in r²SCAN (our DFT code). The gap with vibrations is from one snapshot, so its difference from the gap at rest is noisy. A gap is at Γ. It passes over one filled level for every 20 anions, and up to as many empty ones that are spread over fewer than ten atoms. The optical permittivity is from r²SCAN in VASP.", "check_against_measurements": {"summary": "Barriers for holes were compared with 18 photoemission values from three groups, mostly of simple oxides on GaN. A change of insulator within one group's values was 0.63 eV off, against 1.03 eV for predicting no change, but among the metal oxides alone it was hardly better than predicting no change. Barriers for electrons failed the same check (1.6 eV off, no better than no change), and oxynitrides, the interface's own dipole and the other properties are unchecked.", "properties": {"barrier for holes": {"bar": "missed, with an error in a change of 0.63 eV, where 0.5 was allowed and predicting no change gives 1.03", "least_change_taken_as_resolved": "0.65 eV"}}, "failed": {"barrier for electrons": "an error in a change of 1.63 eV, against a bar of 0.50 and 1.60 for predicting no change"}}, "known_limit": "Against 12 measured cases on GaN and SiC, ten of this method's conduction edges were within about 0.8 eV, as often high as low. MgO's was about 3 eV too low, and that of an oxide of Al and Ti 1.5 eV too high. So a change in the barrier for electrons between insulators was no better than predicting none.", "caveats": ["By our own rule, a cell is partly crystallised if its cations' strongest Bragg peak is over half a perfect crystal's. Glassy ones have 0.15 to 0.4 of it, and some lie between.", "The hybrid's gaps of these glasses can miss those of real films by about 2 eV either way. Silica's is 9.9 eV against a measured 8.9 (Afanas'ev and Stesmans, 2000), and MgO's barriers on GaN are 2.3 eV for holes and 0.1 for electrons, against a measured 1.2 and 2.8 (Supardan and colleagues, 2019)."], "quench_ps": 14.1, "partly_crystallised": false, "density_g_cm3": 6.185, "optical_permittivity_zz": 4.257, "gap_ev": {"r2scan": 1.279, "hse06": 2.297, "dielectric_dependent_pbe0": 2.885, "dielectric_dependent_pbe0_with_vibrations": 2.788}, "cations": {"Sn": {"anions_around": 5.784, "median_bond_angstrom": 2.072}}, "largest_force_left_ev_angstrom": 0.033, "structure_from_learned_potential": {"lattice_angstrom": [[11.465, 0.0, 0.0], [0.0, 11.465, 0.0], [0.0, 0.0, 11.465]], "sites_fractional": [["Sn", 0.4086, 0.5, 0.9434], ["O", 0.6217, 0.2773, 0.6823], ["O", 0.3315, 0.6798, 0.6776], ["Sn", 0.9288, 0.7198, 0.1934], ["Sn", 0.1949, 0.8434, 0.2232], ["Sn", 0.7086, 0.829, 0.9742], ["Sn", 0.0602, 0.9436, 0.6945], ["O", 0.0048, 0.5369, 0.6877], ["O", 0.449, 0.0956, 0.2203], ["O", 0.3715, 0.6317, 0.458], ["O", 0.4436, 0.6794, 0.9006], ["O", 0.8316, 0.3272, 0.085], ["Sn", 0.3835, 0.5172, 0.6078], ["O", 0.0331, 0.2807, 0.2141], ["Sn", 0.7979, 0.7563, 0.7047], ["O", 0.5733, 0.4536, 0.9354], ["O", 0.799, 0.2731, 0.3673], ["O", 0.927, 0.0836, 0.0717], ["O", 0.0913, 0.2437, 0.9847], ["O", 0.2099, 0.4877, 0.6195], ["Sn", 0.5043, 0.0473, 0.8841], ["O", 0.2352, 0.6682, 0.2355], ["O", 0.5488, 0.3472, 0.1705], ["O", 0.258, 0.2219, 0.1477], ["O", 0.3651, 0.3275, 0.9805], ["O", 0.6327, 0.7199, 0.0911], ["Sn", 0.6985, 0.266, 0.5186], ["O", 0.7681, 0.993, 0.9455], ["Sn", 0.4884, 0.7323, 0.7416], ["O", 0.1453, 0.7042, 0.5048], ["Sn", 0.2537, 0.2215, 0.8861], ["O", 0.5938, 0.6367, 0.3543], ["O", 0.1868, 0.0622, 0.7947], ["O", 0.1699, 0.4382, 0.1168], ["Sn", 0.331, 0.0369, 0.68], ["Sn", 0.6036, 0.0642, 0.281], ["O", 0.3004, 0.8436, 0.0641], ["Sn", 0.6308, 0.7914, 0.2724], ["Sn", 0.1335, 0.4824, 0.7944], ["O", 0.7307, 0.0943, 0.563], ["O", 0.8624, 0.8311, 0.0787], ["O", 0.1492, 0.0196, 0.2487], ["O", 0.2389, 0.5662, 0.9176], ["Sn", 0.2393, 0.9361, 0.9238], ["O", 0.0901, 0.8604, 0.8505], ["O", 0.5412, 0.9, 0.9795], ["Sn", 0.9971, 0.3861, 0.0621], ["Sn", 0.4052, 0.6046, 0.2856], ["O", 0.3856, 0.9195, 0.8131], ["O", 0.7905, 0.2269, 0.8747], ["O", 0.229, 0.8997, 0.6371], ["Sn", 0.1681, 0.0654, 0.4204], ["Sn", 0.8477, 0.4525, 0.6526], ["O", 0.444, 0.3731, 0.5358], ["Sn", 0.9473, 0.9382, 0.9524], ["O", 0.1105, 0.9867, 0.0276], ["O", 0.8459, 0.2717, 0.6351], ["Sn", 0.0946, 0.1331, 0.1226], ["O", 0.7343, 0.8506, 0.5781], ["O", 0.4619, 0.0696, 0.5617], ["O", 0.7884, 0.4912, 0.2742], ["O", 0.2512, 0.1346, 0.5612], ["Sn", 0.997, 0.7952, 0.4695], ["Sn", 0.6069, 0.964, 0.5733], ["O", 0.6246, 0.0244, 0.7533], ["O", 0.3371, 0.0851, 0.981], ["O", 0.4531, 0.7736, 0.2371], ["O", 0.4028, 0.5899, 0.1004], ["O", 0.2755, 0.2145, 0.3666], ["Sn", 0.7131, 0.3472, 0.2192], ["Sn", 0.5949, 0.4287, 0.7669], ["O", 0.9622, 0.7998, 0.6427], ["O", 0.6476, 0.7677, 0.8043], ["O", 0.667, 0.9346, 0.1836], ["O", 0.4057, 0.4433, 0.7714], ["O", 0.5463, 0.5795, 0.6634], ["Sn", 0.0805, 0.5382, 0.5119], ["O", 0.3685, 0.4389, 0.3023], ["Sn", 0.4051, 0.2193, 0.4808], ["Sn", 0.4411, 0.2221, 0.1039], ["O", 0.9862, 0.5624, 0.1483], ["Sn", 0.4584, 0.759, 0.0564], ["O", 0.8545, 0.7952, 0.866], ["Sn", 0.7686, 0.1535, 0.0266], ["O", 0.8006, 0.6233, 0.5917], ["O", 0.1759, 0.3199, 0.7736], ["O", 0.0264, 0.8246, 0.2995], ["O", 0.263, 0.8922, 0.3909], ["Sn", 0.228, 0.353, 0.2604], ["O", 0.0852, 0.7637, 0.0933], ["O", 0.5961, 0.9319, 0.3975], ["Sn", 0.7572, 0.584, 0.4186], ["O", 0.9259, 0.0265, 0.7738], ["O", 0.029, 0.1629, 0.4332], ["O", 0.7091, 0.4416, 0.5205], ["O", 0.7571, 0.4901, 0.789], ["O", 0.4017, 0.1623, 0.7826], ["O", 0.7128, 0.168, 0.1919], ["O", 0.9445, 0.4252, 0.5064], ["Sn", 0.3054, 0.7805, 0.5295], ["O", 0.5719, 0.2044, 0.4045], ["O", 0.796, 0.7375, 0.3129], ["Sn", 0.9702, 0.3086, 0.3817], ["O", 0.0492, 0.9592, 0.5133], ["O", 0.1152, 0.4232, 0.3761], ["O", 0.95, 0.6319, 0.421], ["Sn", 0.7774, 0.1348, 0.7338], ["O", 0.576, 0.1582, 0.9961], ["O", 0.0249, 0.4977, 0.9335], ["Sn", 0.1533, 0.6041, 0.0755], ["O", 0.4725, 0.8426, 0.6013]]}, "structure_after_r2scan": {"lattice_angstrom": [[11.39, 0.156, -0.148], [0.156, 11.323, -0.314], [-0.148, -0.314, 11.621]], "sites_fractional": [["Sn", 0.4115, 0.4977, 0.9402], ["O", 0.6182, 0.2757, 0.6773], ["O", 0.3321, 0.6851, 0.6716], ["Sn", 0.9266, 0.7317, 0.1859], ["Sn", 0.1963, 0.8437, 0.2214], ["Sn", 0.7076, 0.8315, 0.9778], ["Sn", 0.0634, 0.9484, 0.6953], ["O", 0.0047, 0.5472, 0.6987], ["O", 0.4534, 0.1031, 0.214], ["O", 0.377, 0.6269, 0.4501], ["O", 0.4449, 0.6782, 0.8986], ["O", 0.8251, 0.3312, 0.0873], ["Sn", 0.3847, 0.5174, 0.6116], ["O", 0.0289, 0.2869, 0.2107], ["Sn", 0.8026, 0.7648, 0.7059], ["O", 0.5771, 0.4474, 0.9363], ["O", 0.7939, 0.2553, 0.3713], ["O", 0.9247, 0.0879, 0.0655], ["O", 0.0852, 0.241, 0.9837], ["O", 0.211, 0.4861, 0.6262], ["Sn", 0.504, 0.0457, 0.8848], ["O", 0.2373, 0.667, 0.2271], ["O", 0.5563, 0.36, 0.1787], ["O", 0.2555, 0.2204, 0.1465], ["O", 0.3614, 0.3312, 0.9863], ["O", 0.6391, 0.7167, 0.0862], ["Sn", 0.7004, 0.2612, 0.5203], ["O", 0.7599, 0.9938, 0.942], ["Sn", 0.4865, 0.7409, 0.7461], ["O", 0.1474, 0.7044, 0.5013], ["Sn", 0.2473, 0.2197, 0.8939], ["O", 0.6107, 0.628, 0.3507], ["O", 0.1849, 0.0626, 0.7922], ["O", 0.1634, 0.4377, 0.1197], ["Sn", 0.3282, 0.0423, 0.6775], ["Sn", 0.6067, 0.0633, 0.2798], ["O", 0.302, 0.8425, 0.0642], ["Sn", 0.6356, 0.7862, 0.2745], ["Sn", 0.1346, 0.4833, 0.7964], ["O", 0.729, 0.0874, 0.5646], ["O", 0.8627, 0.8427, 0.0757], ["O", 0.1434, 0.0186, 0.2453], ["O", 0.2394, 0.5683, 0.9202], ["Sn", 0.2439, 0.9303, 0.9208], ["O", 0.0995, 0.8553, 0.8398], ["O", 0.5379, 0.9012, 0.9827], ["Sn", 0.9908, 0.3883, 0.0612], ["Sn", 0.4045, 0.5981, 0.2774], ["O", 0.3886, 0.9138, 0.8065], ["O", 0.7812, 0.2304, 0.8767], ["O", 0.2305, 0.9039, 0.6284], ["Sn", 0.1594, 0.0694, 0.4198], ["Sn", 0.8506, 0.4516, 0.6582], ["O", 0.4398, 0.3751, 0.5247], ["Sn", 0.9463, 0.9402, 0.9453], ["O", 0.1106, 0.9872, 0.0184], ["O", 0.8457, 0.2682, 0.6411], ["Sn", 0.093, 0.1336, 0.121], ["O", 0.7336, 0.8437, 0.5745], ["O", 0.457, 0.0682, 0.5611], ["O", 0.8277, 0.4631, 0.3025], ["O", 0.2467, 0.1417, 0.561], ["Sn", 0.9979, 0.8009, 0.4686], ["Sn", 0.604, 0.9606, 0.57], ["O", 0.62, 0.0256, 0.7505], ["O", 0.3356, 0.0808, 0.9778], ["O", 0.4589, 0.7675, 0.2391], ["O", 0.4143, 0.5871, 0.0976], ["O", 0.2688, 0.2131, 0.3664], ["Sn", 0.719, 0.3413, 0.229], ["Sn", 0.5996, 0.43, 0.77], ["O", 0.9643, 0.8064, 0.6389], ["O", 0.6507, 0.7738, 0.8053], ["O", 0.6686, 0.9266, 0.1858], ["O", 0.4071, 0.4405, 0.7692], ["O", 0.5464, 0.578, 0.6716], ["Sn", 0.0796, 0.542, 0.5242], ["O", 0.3674, 0.4307, 0.2844], ["Sn", 0.401, 0.2151, 0.4796], ["Sn", 0.4426, 0.2349, 0.1108], ["O", 0.9768, 0.5676, 0.1445], ["Sn", 0.4624, 0.7569, 0.0578], ["O", 0.8627, 0.7927, 0.8668], ["Sn", 0.7621, 0.158, 0.0231], ["O", 0.7959, 0.6192, 0.6048], ["O", 0.174, 0.317, 0.779], ["O", 0.03, 0.8201, 0.3028], ["O", 0.2616, 0.8933, 0.3893], ["Sn", 0.2175, 0.353, 0.2633], ["O", 0.0829, 0.7664, 0.0912], ["O", 0.5972, 0.9316, 0.394], ["Sn", 0.7666, 0.5823, 0.429], ["O", 0.9225, 0.0253, 0.7774], ["O", 0.0221, 0.1725, 0.413], ["O", 0.7138, 0.4382, 0.5202], ["O", 0.7628, 0.4846, 0.7956], ["O", 0.3988, 0.1623, 0.7888], ["O", 0.7115, 0.1632, 0.1873], ["O", 0.9556, 0.4175, 0.523], ["Sn", 0.3096, 0.7796, 0.5226], ["O", 0.5689, 0.1972, 0.4084], ["O", 0.8037, 0.7354, 0.3085], ["Sn", 0.9581, 0.3243, 0.3738], ["O", 0.0434, 0.97, 0.5158], ["O", 0.1092, 0.4342, 0.3774], ["O", 0.9444, 0.6331, 0.4403], ["Sn", 0.7705, 0.1374, 0.7333], ["O", 0.5714, 0.1651, 0.9971], ["O", 0.0277, 0.4975, 0.9373], ["Sn", 0.145, 0.5999, 0.0706], ["O", 0.4754, 0.8385, 0.5974]]}, "run_times": ["r²SCAN and HSE06 on the channel's crystal in our DFT code (4 atoms): 11 s on 16 vCPUs (Intel Xeon).", "melt, quench and vibrations of the glass with PET-MAD, 6 runs (111 atoms): 838 to 2,584 s each on 4 vCPUs (AMD EPYC, Intel Xeon).", "r²SCAN relaxation of the glass in our DFT code, 6 runs (111 atoms): 96 to 337 s each on 16 vCPUs (AMD EPYC).", "levels of the glass in our DFT code, once with HSE06 and twice with dielectric-dependent PBE0, 6 runs (111 atoms): 281 to 1,157 s each on 16 vCPUs (AMD EPYC, Intel Xeon).", "melt and quench of the insulator on the channel with PET-MAD, 10 runs (291 atoms): 908 to 3,306 s each on 16 vCPUs (AMD EPYC, Intel Xeon).", "r²SCAN relaxation of the stack in our DFT code, 10 runs (381 atoms): 415 to 918 s each on 16 vCPUs (AMD EPYC, Intel Xeon)."]}